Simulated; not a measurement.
{"formula": "Ta2Zn3Ge", "space_group": "P6_3/mmc", "property": "optical response and colour of a metal", "method": {"name": "r²SCAN", "program": "dft", "known_error": "In our tests on 21 metals, its reflectance near 633 nm missed the measured one by 4 percentage points in the median, but by 19 to 28 in copper, TiN and AuAl₂, and in an earlier test by 38 in VN."}, "notes": ["The spectrum is that of independent particles, without local fields or spin–orbit coupling. The free electrons' damping isn't calculated, but taken as 0.1 eV. The transitions between bands are smeared by 0.1 eV, and their lifetimes, which would smooth peaks and dips, are left out.", "A reflectance is a flat surface's at normal incidence, and the colour is that of its mirror reflection in daylight. They and ε are means over polarisations. The film is free-standing and has that mean ε, and the sunlight is AM1.5G. The sphere is far smaller than the wavelength, and a value for a range is a mean over photon energy.", "The lowest plasmon is taken as the first energy at which ε₁ rises through zero with an ε₂ under 2, or under 5 if that zero is sharp. The strongest peak of energy loss can lie far higher. Over 8 eV ε₁ often grazes zero, so the plasmon can be many eV wide, and another zero could have counted. Its energy hasn't been tested against measurement."], "structure": {"cell": {"a": 4.91, "c": 8.437}, "sites": [["Ta", "4f", "1/3", "2/3", 0.0624], ["Zn", "6h", 0.8276, 0.6552, 0.25], ["Ge", "2a", 0, 0, 0]], "relaxed_in": "r²SCAN", "starting_structure": "a calculated one from the Alexandria database"}, "values": {"unscreened_plasma_energy_of_free_electrons_eV": 3.47, "least_unscreened_plasma_energy_over_polarisations_eV": 3.04, "polarisation_of_plasmon_and_onset": "along c", "lowest_plasmon_eV": 17.47, "interband_onset_eV": null, "reflectance_percent": {"450 nm": 49, "550 nm": 54, "633 nm": 54, "650 nm": 54}, "permittivity_at_633_nm": {"ε1": 5.2, "ε2": 24}, "interband_ε2": {"0.5 eV": 35, "0.75 eV": 35, "1 eV": 38, "1.25 eV": 34, "1.5 eV": 25, "2 eV": 24, "3 eV": 15, "5 eV": 13}, "colour_CIELAB": {"L*": 78, "a*": -1, "b*": 4, "C*": 4}, "sunlight_absorbed_by_an_opaque_piece_percent": 44, "daylight_through_a_10_nm_film_percent": 20, "width_of_hyperbolic_range_eV": 0.0, "absorption_of_a_small_sphere_in_water_um2_per_um3": {"400 to 700 nm": 12, "700 to 1350 nm": 4.4}, "mean_interband_ε2_from_800_to_2500_nm": 34}, "ground_state": {"method": "r²SCAN", "program": "dft", "energy_above_hull_meV_per_atom": 60, "magnetic_order": "none"}, "notes_on_the_results": {"notes": ["The free electrons' plasma energy is 3.47 eV (3.0 across c and 4.2 along c). The plasmon is given for light polarised along c, where the crystal conducts best. That polarisation's ε₁ first rises through zero at 0.80 eV, but with an ε₂ of 44 that is too damped to count as a plasmon. The lowest zero that is sharp, or has little loss, is the plasmon at 17.47 eV.", "For light polarised along c, the ε₂ of the transitions between bands is already over 1 at 0.3 eV, the lowest energy that is looked at, so no onset is given. A clear window, in which it stays under 1 just above the plasmon, is looked for only where the plasmon lies under 5 eV.", "At 633 nm, depending on the polarisation, it reflects 53% across c and 57% along c, a contrast of 4 points.", "The absorption of a small sphere of it in water has no strong, clear peak between 0.5 and 5 eV, but rises to 41 μm² per μm³ by 5 eV. The sphere's plasmon needs ε₁ near −3.5 and a small ε₂.", "From 2.82 eV to 4.37 eV, ε₁ is negative for one polarisation and positive for another, and that is the widest of several such stretches. But to count as hyperbolic it has to be larger in size than ε₂ in both, and no such range is 0.05 eV wide. Within that stretch it comes nearest at 3.97 eV, where ε is 1.9 + 17i across c and −1.7 + 14i along c."]}, "run_times": {"this_property": ["r²SCAN single point with independent-particle optics (12 atoms, 405 k-points, 152 bands, k·p interpolation between the k-points): 2.4 min on 4 vCPUs (Intel Xeon)."]}}